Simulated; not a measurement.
{"material": "amorphous SiO₂/largely crystalline HfO₂ with an oxide layer of 50% Al and 50% Ra", "family": "dipole layers between amorphous silica and largely crystalline hafnia", "design": {"dopant": "Ra", "codopant": "Al", "share": 50}, "added_cations_1e14_per_cm2": {"Al": 3.63, "Ra": 3.63}, "method": "Learned potentials made this structure. NEP89 quenched the two films, and PET-MAD relaxed them, and then, with every mass set to 25 u, melted the middle of the stack at 5000 K, held it at 3200 K for 4.5 ps, cooled it to 1400 K in 9 ps and then to 100 K, and relaxed it. r²SCAN at 500 eV (PAW, Γ point, dipole correction) then relaxed it for up to 12 steps, towards 0.12 eV/Å. Atoms tagged 0 stayed where the potentials put them, and those tagged 2 moved as one body. The undoped stacks' and crystalline oxides' values were calculated beforehand in the DFT code, with the same PAW files. A threshold shift is the vacuum step of a blank, which is the same stack with a layer of HfO₂, less this stack's.", "check_against_measurements": "This method missed its check: for six elements, differences between mean shifts were 0.32 V off, where 0.25 was allowed and predicting no change gives 0.44. That supports a large change's direction, and not its size. The other quantities are unchecked. Measured with Al alone, in other stacks: +40 mV for each 10¹⁴/cm² (Suarez-Segovia et al., IEEE Electron Device Letters), and +0.12 V for 0.56 nm of its oxide (Zheng et al., IEEE Transactions on Electron Devices, 2022). No measured shift was compared for Ra.", "limits": "There is no silicon channel, gate metal or fixed charge, and the layer was put at the interface by hand. The potentials have no explicit long-range electrostatics. PET-MAD's energies favour large dipoles more than r²SCAN's do, so it probably exaggerates differences between layers. The slab's free faces can set its gap. The melt's height is fixed by an assumed volume for each oxide, which the added thickness mostly repeats.", "note": "This is one small glass. Its step scatters from glass to glass by 0.6 to 1.2 V, depending on the layer, so only the mean of many is a prediction. A state's shares are as the DFT code divides it among the atoms, and another division would give other shares.", "zero_of_the_shifts": "The blank only adds HfO₂ to HfO₂, which should shift nothing, yet its vacuum step lies 0.26 ± 0.05 V from that of the stack with no layer, for an unknown cause. So the zero of these shifts is unsure by about that much, and those from the blank were mostly more negative than the measured ones.", "threshold_shift_of_all_cells_V": {"mean": -0.494, "standard_error": 0.077, "cells": 127, "mean_from_the_stack_with_no_layer": -0.227}, "r2SCAN": {"vacuum_step_hafnia_less_silica_eV": -1.431, "slab_gap_eV": 3.634, "highest_filled_state_shares": {"Si": 0.0, "O": 0.94, "Hf": 0.02, "Al": 0.02, "Ra": 0.02}, "lowest_empty_state_shares": {"Si": 0.0, "O": 0.4, "Hf": 0.6, "Al": 0.0, "Ra": 0.0}, "threshold_shift_V": -0.17, "largest_force_left_eV_per_angstrom": 0.117, "dopants": {"Al": {"effective_coordination_number": 4.15, "oxygen_bond_angstrom": 1.784, "share_of_its_oxygens_on_Si": 0.38, "share_of_its_oxygens_on_Hf": 0.69}, "Ra": {"effective_coordination_number": 5.85, "oxygen_bond_angstrom": 2.835, "share_of_its_oxygens_on_Si": 0.3, "share_of_its_oxygens_on_Hf": 0.75}}, "Si_O_Si_bridges": 43, "oxygens_on_one_Si": 10, "O_O_bonds": 0}, "structure_from_the_learned_potentials": {"cell_angstrom": [10.5, 10.5, 29.0], "elements": "Si Si Si Si O Si O O O O O O O O Si O Si O O O O Si Si O Si O Si Si O Si O Si O O Si O O Si Si O Si O O O Si O Si O O O O O O O O Si O O O Si O O O O O O Si O O O Si O O O O Hf Hf Hf O O Hf O Hf O Hf O O Hf O O Hf Hf O O Hf Hf O O Hf Hf O O O O Hf O O Hf O Hf O O Hf O O O O O O O Hf O O O O Hf Hf O O O O O Hf Hf O O O O O O O O Hf Hf O O O Al Ra Ra Al O Ra Al O Ra O O O Al O O", "tags": "101101010100101010011001100100000010100100011100110111110010110101011110122222222111122111122121111111221112212121212212111211212211122212122222111111111111111111", "positions_angstrom": [[5.339, 10.154, 11.471], [0.029, 0.477, 6.099], [4.0, 2.132, 11.793], [1.945, 2.364, 9.738], [0.359, 4.674, 5.46], [9.54, 2.799, 10.894], [9.82, 3.483, 7.482], [9.063, 1.412, 11.653], [0.684, 6.24, 7.67], [6.703, 0.43, 11.101], [0.181, 1.954, 5.448], [3.672, 9.9, 7.752], [0.747, 6.578, 15.732], [10.15, 7.222, 5.471], [4.325, 3.902, 9.403], [7.643, 7.976, 5.549], [10.308, 6.2, 9.017], [6.54, 6.491, 7.347], [8.519, 3.264, 5.179], [4.383, 10.091, 10.196], [10.383, 7.632, 9.765], [5.299, 6.483, 8.359], [2.772, 0.63, 7.15], [3.828, 2.892, 13.21], [8.252, 0.066, 11.252], [7.267, 3.893, 7.402], [9.726, 9.904, 8.62], [7.478, 5.92, 14.001], [4.418, 3.445, 7.851], [9.18, 8.419, 5.976], [9.658, 9.838, 5.3], [4.358, 3.107, 6.28], [4.987, 6.878, 5.268], [2.139, 1.494, 8.378], [0.466, 5.166, 11.769], [1.559, 10.446, 6.308], [5.601, 8.739, 12.174], [0.732, 6.16, 6.04], [6.57, 6.749, 5.759], [5.145, 7.963, 9.0], [3.713, 6.039, 5.931], [9.44, 8.628, 7.595], [3.912, 6.239, 7.535], [4.865, 2.933, 10.639], [3.911, 9.02, 9.094], [8.876, 5.338, 14.602], [8.556, 4.02, 8.356], [9.779, 0.637, 7.544], [4.654, 0.76, 12.448], [0.003, 8.9, 14.15], [2.232, 6.563, 5.538], [0.386, 2.471, 10.073], [5.196, 5.296, 9.489], [8.277, 9.358, 12.418], [8.435, 3.2, 9.753], [0.978, 7.99, 13.119], [7.074, 5.351, 5.108], [8.817, 5.601, 8.679], [9.772, 4.021, 11.954], [9.993, 3.36, 5.871], [0.509, 5.308, 10.159], [2.618, 1.691, 11.07], [3.708, 4.437, 5.583], [0.679, 9.95, 9.33], [3.584, 1.677, 6.191], [1.859, 4.606, 12.28], [7.146, 3.866, 5.777], [2.702, 3.808, 9.586], [2.584, 8.24, 9.633], [8.639, 9.996, 9.794], [1.104, 8.637, 10.167], [5.812, 2.971, 5.547], [2.819, 0.522, 18.142], [0.772, 6.733, 23.839], [7.776, 6.733, 23.832], [4.275, 0.114, 22.361], [6.025, 2.779, 23.462], [7.775, 0.116, 22.363], [6.025, 4.249, 22.069], [9.527, 6.778, 21.876], [9.524, 2.778, 23.468], [2.548, 5.762, 18.226], [8.644, 9.112, 14.736], [0.592, 2.878, 19.614], [0.327, 4.756, 15.089], [6.026, 6.777, 21.876], [9.526, 4.25, 22.078], [0.94, 4.466, 18.404], [0.802, 0.357, 20.194], [7.88, 2.938, 19.485], [9.406, 1.725, 19.809], [7.776, 5.364, 22.358], [7.771, 3.926, 23.889], [10.423, 3.816, 16.807], [0.775, 5.366, 22.364], [4.216, 4.335, 18.619], [4.238, 5.682, 20.274], [4.009, 8.154, 19.355], [9.607, 6.976, 19.854], [2.578, 1.718, 19.703], [6.428, 8.568, 18.543], [4.279, 2.948, 20.089], [2.522, 1.53, 21.879], [2.524, 9.502, 22.078], [4.506, 9.822, 18.274], [10.049, 6.22, 18.058], [2.574, 3.203, 18.131], [0.773, 0.116, 22.364], [6.027, 1.526, 21.878], [5.874, 6.989, 19.662], [2.521, 6.78, 21.88], [8.887, 8.341, 16.564], [4.275, 5.365, 22.36], [6.275, 5.296, 14.833], [4.277, 6.731, 23.834], [7.33, 7.689, 14.293], [9.524, 9.501, 22.072], [4.276, 3.924, 23.887], [6.179, 0.584, 18.052], [6.026, 9.498, 22.072], [6.091, 1.873, 19.664], [7.742, 0.42, 20.157], [7.737, 6.132, 20.035], [0.774, 1.484, 23.839], [0.76, 5.571, 20.233], [7.901, 9.85, 17.909], [2.525, 2.778, 23.464], [9.143, 8.771, 19.172], [7.773, 9.175, 23.889], [0.772, 9.176, 23.89], [0.896, 8.166, 20.025], [4.436, 9.658, 16.339], [2.476, 6.987, 19.838], [2.524, 8.029, 23.466], [4.276, 9.173, 23.888], [0.775, 3.926, 23.892], [9.647, 0.539, 18.156], [7.775, 1.484, 23.838], [4.38, 0.42, 20.163], [4.274, 1.482, 23.833], [2.525, 4.251, 22.075], [9.524, 1.529, 21.882], [6.025, 8.027, 23.462], [9.524, 8.028, 23.462], [5.61, 3.104, 17.899], [0.199, 6.541, 12.667], [2.425, 7.878, 13.685], [7.091, 7.948, 12.477], [1.096, 0.914, 16.036], [7.644, 4.697, 17.161], [2.353, 3.676, 13.649], [2.437, 4.708, 15.051], [3.869, 6.898, 15.375], [10.493, 7.57, 16.89], [0.93, 8.918, 17.495], [5.422, 1.303, 15.335], [7.86, 0.077, 15.805], [5.517, 5.875, 18.08], [7.378, 6.232, 12.392], [0.311, 9.574, 19.022], [0.992, 8.884, 11.739], [0.875, 2.898, 14.267]]}, "structure_after_r2SCAN": {"cell_angstrom": [10.5, 10.5, 29.0], "elements": "Si Si Si Si O Si O O O O O O O O Si O Si O O O O Si Si O Si O Si Si O Si O Si O O Si O O Si Si O Si O O O Si O Si O O O O O O O O Si O O O Si O O O O O O Si O O O Si O O O O Hf Hf Hf O O Hf O Hf O Hf O O Hf O O Hf Hf O O Hf Hf O O Hf Hf O O O O Hf O O Hf O Hf O O Hf O O O O O O O Hf O O O O Hf Hf O O O O O Hf Hf O O O O O O O O Hf Hf O O O Al Ra Ra Al O Ra Al O Ra O O O Al O O", "tags": "101101010100101010011001100100000010100100011100110111110010110101011110122222222111122111122121111111221112212121212212111211212211122212122222111111111111111111", "positions_angstrom": [[5.257, 10.138, 11.449], [0.029, 0.477, 6.099], [4.011, 2.156, 11.807], [1.946, 2.358, 9.742], [0.359, 4.674, 5.46], [9.55, 2.816, 10.889], [9.82, 3.483, 7.482], [8.952, 1.465, 11.63], [0.684, 6.24, 7.67], [6.596, 0.395, 10.936], [0.181, 1.954, 5.448], [3.672, 9.9, 7.752], [0.768, 6.917, 15.525], [10.15, 7.222, 5.471], [4.312, 3.907, 9.396], [7.643, 7.976, 5.549], [10.299, 6.206, 9.01], [6.54, 6.491, 7.347], [8.519, 3.264, 5.179], [4.212, 10.028, 10.246], [10.325, 7.636, 9.763], [5.299, 6.483, 8.359], [2.772, 0.63, 7.15], [3.913, 2.939, 13.224], [8.153, 0.119, 11.18], [7.267, 3.893, 7.402], [9.726, 9.904, 8.62], [7.567, 5.946, 13.883], [4.418, 3.445, 7.851], [9.18, 8.419, 5.976], [9.658, 9.838, 5.3], [4.358, 3.107, 6.28], [4.987, 6.878, 5.268], [2.139, 1.494, 8.378], [0.614, 5.138, 11.725], [1.559, 10.446, 6.308], [5.568, 8.719, 12.123], [0.732, 6.16, 6.04], [6.57, 6.749, 5.759], [5.132, 7.97, 8.988], [3.713, 6.039, 5.931], [9.44, 8.628, 7.595], [3.912, 6.239, 7.535], [4.857, 2.951, 10.635], [3.861, 8.984, 9.078], [8.985, 5.449, 14.477], [8.556, 4.02, 8.356], [9.779, 0.637, 7.544], [4.652, 0.774, 12.439], [-0.076, 8.976, 13.998], [2.232, 6.563, 5.538], [0.377, 2.425, 10.066], [5.188, 5.298, 9.487], [8.194, 9.434, 12.346], [8.44, 3.229, 9.761], [1.045, 8.052, 13.169], [7.074, 5.351, 5.108], [8.817, 5.601, 8.679], [9.879, 4.026, 11.938], [9.993, 3.36, 5.871], [0.546, 5.336, 10.129], [2.617, 1.718, 11.096], [3.708, 4.437, 5.583], [0.674, 9.934, 9.339], [3.584, 1.677, 6.191], [2.036, 4.533, 12.064], [7.146, 3.866, 5.777], [2.688, 3.8, 9.539], [2.532, 8.151, 9.518], [8.619, 10.036, 9.757], [1.096, 8.592, 10.133], [5.812, 2.971, 5.547], [2.887, 0.954, 18.063], [1.003, 7.416, 23.667], [8.007, 7.415, 23.66], [4.506, 0.796, 22.19], [6.256, 3.461, 23.29], [8.006, 0.798, 22.191], [6.256, 4.932, 21.897], [9.758, 7.46, 21.704], [9.755, 3.461, 23.297], [2.786, 6.348, 18.046], [8.596, 9.27, 14.624], [0.808, 3.503, 19.545], [0.477, 5.021, 14.985], [6.257, 7.459, 21.704], [9.756, 4.932, 21.906], [1.168, 5.03, 18.293], [0.973, 0.967, 20.006], [8.109, 3.54, 19.301], [9.63, 2.301, 19.609], [8.006, 6.046, 22.187], [8.002, 4.609, 23.717], [10.584, 4.361, 16.796], [1.006, 6.048, 22.193], [4.448, 4.917, 18.505], [4.474, 6.32, 20.118], [4.239, 8.762, 19.146], [9.856, 7.64, 19.679], [2.757, 2.286, 19.508], [6.628, 9.184, 18.36], [4.536, 3.57, 19.969], [2.752, 2.212, 21.708], [2.755, 10.184, 21.906], [4.714, 10.445, 18.082], [10.299, 6.764, 17.955], [2.811, 3.784, 18.039], [1.004, 0.799, 22.193], [6.258, 2.209, 21.707], [6.098, 7.61, 19.46], [2.752, 7.463, 21.709], [8.923, 8.61, 16.444], [4.506, 6.047, 22.188], [6.394, 5.2, 14.66], [4.508, 7.413, 23.663], [7.339, 7.713, 14.228], [9.755, 10.183, 21.901], [4.507, 4.606, 23.716], [6.429, 1.179, 17.863], [6.257, 10.181, 21.9], [6.327, 2.478, 19.489], [7.959, 1.068, 20.054], [7.977, 6.784, 19.861], [1.005, 2.166, 23.668], [1.023, 6.231, 20.092], [8.108, 10.398, 17.661], [2.756, 3.46, 23.293], [9.368, 9.389, 18.968], [8.004, 9.857, 23.718], [1.003, 9.858, 23.718], [1.177, 8.826, 19.674], [4.52, 10.319, 16.161], [2.715, 7.599, 19.646], [2.754, 8.711, 23.294], [4.506, 9.856, 23.717], [1.006, 4.609, 23.72], [9.805, 1.116, 17.965], [8.006, 2.166, 23.667], [4.616, 1.059, 19.969], [4.505, 2.164, 23.662], [2.756, 4.933, 21.904], [9.755, 2.212, 21.71], [6.256, 8.709, 23.29], [9.755, 8.71, 23.29], [5.819, 3.694, 17.743], [0.482, 6.479, 12.736], [2.458, 8.356, 13.814], [7.085, 7.98, 12.418], [2.021, 0.476, 15.199], [7.962, 5.281, 17.163], [2.514, 3.897, 13.603], [2.594, 5.151, 14.793], [4.141, 7.172, 15.291], [10.613, 7.996, 16.668], [0.969, 9.453, 17.113], [5.872, 2.265, 15.286], [7.934, 0.354, 15.584], [5.733, 6.475, 17.91], [7.46, 6.289, 12.28], [0.544, 10.24, 18.676], [1.075, 8.804, 11.702], [1.09, 3.151, 14.299]]}, "run_times": ["melt and quench of 2 cells with the learned potential PET-MAD, 64 runs (162 atoms): 1,942 to 4,843 s each on 4 vCPUs (AMD EPYC, Intel Xeon).", "r²SCAN relaxation, 128 runs (162 atoms): 213 to 3,487 s each on 16 vCPUs (AMD EPYC, Intel Xeon).", "HSE06 single point, 4 runs (162 atoms): 489 to 642 s each on 16 vCPUs (AMD EPYC)."]}